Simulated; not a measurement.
{"subject": "Diffusion of one Ni adatom on Cu(111) under 3% of biaxial tension", "series": ["Adatoms on Cu(111) under 3% of biaxial tension, in which the adatom changes", "Ni adatoms on Cu(111), under strain, in which the biaxial strain changes"], "substrate": "The cell has Cu₆₄ and one adatom, in 10.37 × 10.37 Å at 60°, and is 21.7 Å high. It was cut from the fcc crystal (a = 3.561 Å in r²SCAN+rVV10), with close-packed rows along x, and its lowest 32 atoms are held. The clean slab was relaxed in each semilocal method, also from one random shake, which found nothing lower by over 0.02 eV. No other reconstruction was tried, whatever the real face does.", "method": {"r²SCAN+rVV10": "Plane-wave PAW in the DFT code, with a cutoff of 510 eV (the middle of a smooth one), 3 × 3 k-points centred on Γ, Gaussian smearing of 0.15 eV extrapolated to zero, and a dipole correction. Spin is collinear, with a free moment. Each site and saddle is converged to 0.03 eV/Å on DFT's own forces, and each saddle's DFT curvature along its path is negative or nearly zero, unless a doubt says otherwise. Forces had an SCF tolerance of 1e-6 eV an atom, which is looser than the default. Each energy had the default, and the program's search for lower electronic states.", "PBEsol": "Converged in the same way at its own lattice constant (+0.1%), with a cutoff of 420 eV. Its points began at r²SCAN+rVV10's, and it had no search of its own for other sites or paths.", "RPBE": "Converged in the same way at its own lattice constant (+3.2%), with a cutoff of 420 eV. Its points began at r²SCAN+rVV10's, and it had no search of its own for other sites or paths.", "search": "The learned potential PET-OMat-S v1.0.0, corrected to this case's 11 r²SCAN+rVV10 points, proposed the structures. From 6 unlike places it found 2 sites and traced 1 path between sites, and 4 exchanges with one surface atom, of which DFT followed the lowest if it came within about 0.6 eV of the hops. Every energy here is DFT's, but which sites a saddle joins, and the stability of each point in other directions, rest on that corrected potential. An exchange that DFT didn't follow can still end far below the adatom's lowest site.", "left_out": "The energies have no zero-point or thermal part, and no spin–orbit coupling. The cell is neutral, and the surface has no defects but those named."}, "known_errors": ["No measurement on a strained, capped, alloyed or partly covered metal was compared. Against 87 measured barriers on flat faces, mostly of metals, r²SCAN+rVV10's median error is 26% (0.08 eV), more often too high than too low, which misses our mark of 20%. Between cases that share an adatom or a substrate and differ by over 0.1 eV, it has the right order in 169 of 186 pairs, with a mean error of 47% of the mean difference. The measurements have errors too, and those of different laboratories sometimes differ severalfold. On the 67 that all three have, the median errors are 25% in r²SCAN+rVV10, 26% in PBEsol and 19% in RPBE.", "Against 26 measured adsorption energies of metal atoms, nearly all on metals, r²SCAN+rVV10's median error is 26% (0.53 eV; always guessing the measured median gives 15%), and it binds too strongly in 21. That misses our mark of 10%.", "A harder search from other starts, begun on another potential, was made for 24 random cases of this sort. It changed none of 31 barriers by over 0.03 eV, and 2 more had a value in only one of the searches. Rearranged structures are only met by chance, and it met one over 0.1 eV below the usual search's lowest in 1 of those cases. In one its lowest site was 1.6 eV (20%) higher.", "In 15 random cases on flat metals, two more layers with a finer k-mesh and more vacuum changed barriers by a mean of 0.01 eV (2% of their mean size) and at most 0.03 eV, and adsorption energies by a mean of 0.04 eV (1% or less of their mean size) and at most 0.14 eV. In 1 case the larger cell gave no barrier. In one more the two cells' lowest sites were unlike structures, 2.8 eV apart.", "In 11 random cases on flat metals, a wider cell changed barriers by a mean of 0.01 eV (3% of their mean size) and at most 0.07 eV, and adsorption energies by a mean of 0.04 eV (1% of their mean size) and at most 0.11 eV. In one more the two cells' lowest sites were unlike structures, 1.1 eV apart."], "meanings": "An adsorption energy is from the clean slab and the free atom, and is negative where the atom binds. A barrier for hopping is the highest saddle on the lowest route that was found from the adatom's lowest site to a copy of it, less that site's energy. A structure counts as rearranged, and not as a site, if an atom of the slab has left its place, or if the adatom lies over 2 Å below where it would touch the slab from above (by covalent radii).", "energies_eV": {"barrier for hopping, in the easiest direction": {"r²SCAN+rVV10": 0.058, "PBEsol": 0.058, "RPBE": 0.045}, "adsorption energy": {"r²SCAN+rVV10": -3.104, "PBEsol": -3.582, "RPBE": -2.533}}, "agreement_between_methods": ["The barrier for hopping spans 0.013 eV among these 3 methods, or 24% of their mean size.", "The adsorption energy spans 1.049 eV among these 3 methods, or 34% of their mean size.", "They agree on the sign of each energy that more than one of them gives."], "rates_per_second": {"about": "At 25, 100, 250 and 400 °C, for crossing one copy of that saddle from the site that its barrier counts from, by transition-state theory with no tunnelling or recrossing. Every method takes r²SCAN+rVV10's prefactors, which treat the adatom alone, on a held slab, as a quantum harmonic oscillator. The prefactors haven't been checked against measurements, and an error of 0.1 eV in a barrier changes a rate 49-fold at 25 °C and 5.6-fold at 400 °C.", "hopping, in the easiest direction": {"prefactor": "2.1e12, 2.1e12, 2.1e12, 2.1e12 (from vibrations of 2.9, 3.2 and 5.8 THz at the site, and 4.2 and 5.9 THz across the saddle)", "note": "The barrier is under 3 kT from 25 °C in r²SCAN+rVV10, PBEsol and RPBE. The motion is then no longer by separate hops, and the rate is only a scale.", "r²SCAN+rVV10": "2.2e11, 3.5e11, 5.9e11, 7.9e11", "PBEsol": "2.2e11, 3.5e11, 5.9e11, 7.9e11", "RPBE": "3.7e11, 5.3e11, 7.9e11, 9.8e11", "fastest_over_slowest": "1.7, 1.5, 1.3, 1.3"}}, "routes_in_r²SCAN+rVV10": {"barrier for hopping, in the easiest direction": "Routes of this height span the whole plane. On the corrected potential one of them has 2 moves, of 1.5 and 1.5 Å, and advances by (-1.3, -2.2) Å."}, "sites_and_saddles_in_r²SCAN+rVV10": {"lowest site": {"place": "an fcc hollow (above no atom of the second layer)", "nearest_neighbours_A": "2 Cu at 2.34, 1 Cu at 2.37", "height_over_the_clean_slab's_outermost_atom_A": 1.76, "most_displaced_atom_of_the_slab": "Cu, by 0.06 Å", "adatom's_Bader_charge_e": 0.08, "adatom's_Hirshfeld_moment_muB": 1.09, "cell's_moment_muB": 1.16, "change_in_the_work_function_eV": -0.31, "atoms_around_the_adatom_A": "Ni 0.00 0.00 0.00; Cu -0.05 1.53 -1.76; Cu 1.30 -0.81 -1.76; Cu -1.37 -0.79 -1.76; Cu 2.53 1.46 -1.73; Cu -2.62 1.47 -1.73; Cu -0.04 -3.00 -1.74; Cu 1.25 0.72 -3.75; Cu -1.34 0.72 -3.75; Cu -0.04 -1.52 -3.75"}, "saddle of the hop": {"energy_over_the_lowest_site_eV": 0.058, "place": "a bridge", "nearest_neighbours_A": "2 Cu at 2.28, 1 Cu at 2.66", "height_over_the_clean_slab's_outermost_atom_A": 1.73, "most_displaced_atom_of_the_slab": "Cu, by 0.14 Å", "adatom's_Bader_charge_e": 0.07, "adatom's_Hirshfeld_moment_muB": 1.06, "cell's_moment_muB": 1.14, "change_in_the_work_function_eV": -0.3, "adatom's_rough_share_of_the_motion_along_the_path": 0.96, "atoms_around_the_adatom_A": "Ni 0.00 0.00 0.00; Cu -1.43 -0.07 -1.78; Cu 1.43 -0.07 -1.78; Cu 0.00 2.09 -1.65; Cu 0.00 -2.21 -1.63; Cu 0.00 -0.80 -3.72; Cu -2.61 2.19 -1.72; Cu 2.61 2.19 -1.72; Cu -2.61 -2.32 -1.72; Cu 2.61 -2.32 -1.72; Cu 1.30 1.44 -3.71; Cu -1.30 1.44 -3.71"}, "other site 1": {"energy_over_the_lowest_site_eV": 0.014, "place": "an hcp hollow (above an atom of the second layer)", "nearest_neighbours_A": "2 Cu at 2.34, 1 Cu at 2.36", "height_over_the_clean_slab's_outermost_atom_A": 1.77, "most_displaced_atom_of_the_slab": "Cu, by 0.05 Å", "adatom's_Bader_charge_e": 0.08, "adatom's_Hirshfeld_moment_muB": 1.08, "cell's_moment_muB": 1.17, "change_in_the_work_function_eV": -0.3, "atoms_around_the_adatom_A": "Ni 0.00 0.00 0.00; Cu 1.34 0.73 -1.77; Cu -1.35 0.73 -1.77; Cu 0.00 -1.58 -1.76; Cu 0.00 2.93 -1.73; Cu 2.58 -1.53 -1.74; Cu -2.59 -1.53 -1.74; Cu 0.00 -0.04 -3.76"}}, "clean_surface": {"work_function_eV": {"r²SCAN+rVV10": 4.8, "PBEsol": 4.82, "RPBE": 4.47}, "top_layer's_d_band_centre_from_the_Fermi_level_eV": {"r²SCAN+rVV10": {"Cu": -2.52}}}, "free_atom": {"moment_muB": {"r²SCAN+rVV10": 2.0, "PBEsol": 2.0, "RPBE": 2.0}}, "run_times": ["r²SCAN+rVV10 relaxation of a bulk metal in the DFT code (1 atoms): 8 s on 8 vCPUs (AMD EPYC).", "r²SCAN+rVV10 relaxation of a clean slab (64 atoms): 256 s on 16 vCPUs (AMD EPYC).", "search for sites and paths on the learned potential PET-OMat-S v1.0.0 (65 atoms): 72 s on 8 vCPUs (Intel Xeon).", "r²SCAN+rVV10 single points that steer the search in the DFT code, 3 runs (65 atoms): 19 to 30 s each on one H100.", "search for sites and paths on the learned potential PET-OMat-S v1.0.0, corrected to the DFT points so far, 3 runs (65 atoms): 41 to 142 s each on 8 vCPUs (AMD EPYC, Intel Xeon).", "r²SCAN+rVV10 points that settle a minimum, and its search for lower states, in the DFT code, 2 runs (65 atoms): 56 to 62 s each on one H100.", "r²SCAN+rVV10 points that settle a saddle, and its search for lower states, in the DFT code (65 atoms): 94 s on one H100.", "r²SCAN+rVV10 single point of a clean slab, with the search for lower states, in the DFT code (64 atoms): 462 s on 16 vCPUs (AMD EPYC).", "r²SCAN+rVV10 states of a free atom in the DFT code (1 atoms): 150 s on 8 vCPUs (AMD EPYC).", "r²SCAN+rVV10 single points for the adatom's vibrations in the DFT code, 2 runs (65 atoms): 59 to 60 s each on one H100.", "PBEsol relaxation of a bulk metal in the DFT code (1 atoms): 7 s on 8 vCPUs (AMD EPYC).", "PBEsol relaxation of a clean slab, 2 runs (64 atoms): 19 to 200 s each on 16 vCPUs (AMD EPYC).", "PBEsol single point of a clean slab, with the search for lower states, in the DFT code (64 atoms): 229 s on 16 vCPUs (AMD EPYC).", "PBEsol states of a free atom in the DFT code (1 atoms): 58 s on 8 vCPUs (AMD EPYC).", "PBEsol points that settle a minimum, and its search for lower states, in the DFT code, 2 runs (65 atoms): 33 to 35 s each on one H100.", "PBEsol points that settle a saddle, and its search for lower states, in the DFT code (65 atoms): 39 s on one H100.", "RPBE relaxation of a bulk metal in the DFT code (1 atoms): 6 s on 8 vCPUs (AMD EPYC).", "RPBE relaxation of a clean slab, 2 runs (64 atoms): 25 to 229 s each on 16 vCPUs (AMD EPYC).", "RPBE single point of a clean slab, with the search for lower states, in the DFT code (64 atoms): 277 s on 16 vCPUs (AMD EPYC).", "RPBE states of a free atom in the DFT code (1 atoms): 18 s on 8 vCPUs (AMD EPYC).", "RPBE points that settle a minimum, and its search for lower states, in the DFT code, 2 runs (65 atoms): 41 to 42 s each on one H100.", "RPBE points that settle a saddle, and its search for lower states, in the DFT code (65 atoms): 30 s on one H100."]}